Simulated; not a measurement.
{"formula": "Na3Tl(PO4)2", "space_group": "C2/m", "property": "electric field gradients and quadrupole couplings", "method": {"name": "r²SCAN", "program": "dft", "known_error": "In our tests on 74 crystals, 83 quadrupole couplings of various elements lay typically 10% from the measured ones, and within 25% four times in five, though small ones can be far off."}, "notes": ["The gradients are for atoms at rest. Vzz is the tensor's principal value of largest size. A coupling is the size of eQVzz/h, for the isotope's tabulated quadrupole moment Q (Stone, IAEA, INDC(NDS)-0833, 2021). A site's number counts its element's sites in the structure's order.", "Spin–orbit coupling is left out, which can move the gradients at and beside Tl. In our tests it moved some heavy elements' by next to nothing, and Bi's in Bi₂Se₃ by over half.", "We haven't compared a gradient at Tl with measurement, so the known error doesn't cover it.", "The remaining notes are on the crystal's structure and ground state.", "The gap in r²SCAN is typically 20 to 30% too narrow, by our tests."], "values": {"sites": {"Na1": {"Vzz_1e21_V_per_m2": -1.49, "asymmetry": 0.16, "Vzz_axis": "at 14° to its shortest bond (to O)", "isotope": "23Na", "quadrupole_coupling_size_MHz": 3.74, "highest_NQR_line_MHz": 1.88}, "Na2": {"Vzz_1e21_V_per_m2": -1.57, "asymmetry": 0.23, "Vzz_axis": "towards a neighbouring O", "isotope": "23Na", "quadrupole_coupling_size_MHz": 3.95, "highest_NQR_line_MHz": 1.99}, "Tl": {"Vzz_1e21_V_per_m2": -10.1, "asymmetry": 0.58}, "P": {"Vzz_1e21_V_per_m2": -2.14, "asymmetry": 0.32}, "O1": {"Vzz_1e21_V_per_m2": 7.88, "asymmetry": 0.02, "isotope": "17O", "quadrupole_coupling_size_MHz": 4.88, "highest_NQR_line_MHz": 1.46}, "O2": {"Vzz_1e21_V_per_m2": 9.81, "asymmetry": 0.75, "isotope": "17O", "quadrupole_coupling_size_MHz": 6.07, "highest_NQR_line_MHz": 1.67}, "O3": {"Vzz_1e21_V_per_m2": 9.37, "asymmetry": 0.47, "isotope": "17O", "quadrupole_coupling_size_MHz": 5.8, "highest_NQR_line_MHz": 1.67}}}, "structure": {"cell": {"a": 8.742, "b": 5.545, "c": 7.022, "beta": 90.67}, "sites": [["Na", "2a", 0, 0, 0], ["Na", "4i", 0.3122, 0, 0.2065], ["Tl", "2c", 0, 0, 0.5], ["P", "4i", 0.3465, 0, 0.7235], ["O", "4i", 0.2414, 0, 0.8925], ["O", "4i", 0.2565, 0, 0.5334], ["O", "8j", 0.0467, 0.2736, 0.2661]], "relaxed_in": "r²SCAN", "starting_structure": "a calculated one, made by putting other elements into a structure from the Materials Project or the Crystallography Open Database and relaxing it with the learned potential PET-OMat"}, "ground_state": {"method": "r²SCAN", "program": "dft", "energy_above_hull_meV_per_atom": 0, "magnetic_order": "none"}, "run_times": {"this_property": ["r²SCAN single point with electric field gradients (14 atoms, 245 k-points): 24 s on 4 vCPUs (Intel Xeon)."]}}